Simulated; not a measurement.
{"formula": "KErS2", "space_group": "R-3m", "property": "infrared spectrum", "method": {"name": "r²SCAN+rVV10, from the harmonic vibrations at Γ and the Born charges, with the response to a field in r²SCAN", "program": "our DFT code", "known_error": "In our tests of r²SCAN on 200 measured infrared and Raman lines of 41 crystals, half of the frequencies were within 1.6% and nine in ten within 7%, soft ones worst, but no intensity was compared with a measurement; none of those tests used our PAW files with 4f in the core."}, "notes": ["By symmetry, the optical modes are A1g + Eg, seen in Raman spectra alone; and 2A2u + 2Eu, seen in infrared spectra alone.", "Only a few kinds of bond are examined in naming a mode's motion, so it may also stretch others.", "The lines are at their harmonic, transverse frequencies. Stability away from Γ wasn't calculated. Intensities are areas, averaged over directions and for a mole of the formula as it's written. A relative one has the largest as 100, and is null where symmetry forbids the line. Brackets give the direction of the field that is absorbed. Only the main shares of the kinetic energy are given.", "The remaining notes are on the crystal's structure and ground state.", "Er is calculated as trivalent, with its 4f electrons held in the core, so their moment and levels are left out. Its PAW file is pslibrary's, regenerated with an added f projector that was set by agreement with VASP.", "The gap in r²SCAN+rVV10 is usually too narrow, but the 4f levels that are left out, above all Pr's and Tb's, can really lie inside a wide gap, and make the real one narrower still."], "structure": {"cell": {"a": 3.978, "c": 21.777}, "sites": [["K", "3a", 0, 0, 0], ["Er", "3b", 0, 0, 0.5], ["S", "6c", 0, 0, 0.2341]], "relaxed_in": "r²SCAN+rVV10", "starting_structure": "a measured one from the Crystallography Open Database"}, "values": {"infrared_active_lines": 4, "strongest_line_cm-1": 188, "its_intensity_km_per_mol": 1065, "total_intensity_km_per_mol": 1360, "highest_polar_longitudinal_frequency_cm-1": 307, "lines": [{"frequency_cm-1": 105, "symmetry": "Eu (⊥ c)", "relative_intensity": 0, "raman_active": false, "kinetic_energy": "K 76%, Er 23%"}, {"frequency_cm-1": 173, "symmetry": "A2u (∥ c)", "relative_intensity": 8, "raman_active": false, "kinetic_energy": "K 86%"}, {"frequency_cm-1": 188, "symmetry": "Eu (⊥ c)", "relative_intensity": 100, "raman_active": false, "kinetic_energy": "S 76%, Er 15%", "motion": "stretches Er–S"}, {"frequency_cm-1": 223, "symmetry": "Eg", "relative_intensity": null, "raman_active": true, "kinetic_energy": "S 100%", "motion": "stretches Er–S"}, {"frequency_cm-1": 248, "symmetry": "A2u (∥ c)", "relative_intensity": 19, "raman_active": false, "kinetic_energy": "S 73%, Er 27%", "motion": "stretches Er–S"}, {"frequency_cm-1": 285, "symmetry": "A1g", "relative_intensity": null, "raman_active": true, "kinetic_energy": "S 100%"}]}, "ground_state": {"method": "r²SCAN+rVV10", "program": "our DFT code", "energy_above_hull_meV_per_atom": 0, "magnetic_order_without_4f_moments": "none"}, "notes_on_the_results": {"notes": ["The Born charges, as means over directions and each element's atoms, are 1.23 for K, 3.43 for Er and −2.33 for S. A line's dipole needn't follow from the mean Born charges, since their principal values run from 1.00 to 1.68 for K, from 1.89 to 4.19 for Er and from −2.60 to −1.79 for S."]}, "run_times": {"this_property": ["Our DFT code, r²SCAN+rVV10 finite-difference Γ-point phonons with their ground state (4 atoms, 108 k-points): 3.2 min on 4 vCPUs (AMD EPYC).", "Our DFT code, r²SCAN DFPT permittivity and Born charges with their ground state (4 atoms, 108 k-points, 256-point k-mesh for the field's response in a reduced basis, 400-point k-mesh for the sum of the electric susceptibility): 85 s on 4 vCPUs (AMD EPYC).", "Together these used 18 vCPU-minutes."]}}